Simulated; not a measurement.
{"formula": "Mg2Co5SiB2", "space_group": "P4/mbm", "property": "plasma frequency and Fermi velocity", "method": {"name": "r²SCAN", "program": "The DFT code and BoltzTraP2 26.3.1", "known_error": "In our tests on 28 metals, its plasma frequencies missed the measured ones by 13% in the median and were mostly too high, most of all in the magnets Fe and FeSn, at 1.7 and 2.6 times the measured."}, "notes": ["BoltzTraP2 interpolated the bands from 693 irreducible k-points. The sums over the Fermi surface are at 300 K, without spin–orbit coupling. The plasma frequency is Drude's, unscreened. All electrons are taken to have one mean free path λ, which isn't calculated. Correlations that make electrons heavier are left out."], "values": {"plasma_frequency_eV": 2.82, "rms_fermi_velocity_1e5_m_per_s": 3.81, "resistivity_times_mean_free_path_1e-16_ohm_m2": 25.2, "lowest_plasma_frequency_eV": 2.36, "highest_plasma_frequency_eV": 3.57, "resistivity_times_mean_free_path_along_best_axis_1e-16_ohm_m2": 15.7, "resistivity_times_mean_free_path_along_worst_axis_1e-16_ohm_m2": 36.1}, "structure": {"cell": {"a": 8.645, "c": 2.72}, "sites": [["Mg", "4g", 0.1755, 0.6755, 0], ["Co", "2c", 0, 0.5, 0.5], ["Co", "8j", 0.0689, 0.2133, 0.5], ["Si", "2a", 0, 0, 0], ["B", "4g", 0.3768, 0.8768, 0]], "relaxed_in": "r²SCAN", "starting_structure": "a calculated one from the Alexandria database"}, "ground_state": {"method": "r²SCAN", "program": "dft", "energy_above_hull_meV_per_atom": 0, "magnetic_order": "none"}, "notes_on_the_results": {"notes": ["The plasma frequency is 2.36 eV in the ab plane and 3.57 along c, with a root mean square of 2.82. On their own k-mesh, these sums have 0.21 states per eV and atom at the Fermi level.", "The resistivity times λ is 36.1 × 10⁻¹⁶ Ω m² in the ab plane and 15.7 along c, with a harmonic mean of 25.2."]}, "run_times": {"this_property": ["r²SCAN single point with band energies, 7 runs (20 atoms, 224 k-points): from 11 s (bands at 54 k-points) to 29 s (bands at 320 k-points) on 16 vCPUs (AMD EPYC), summing to 2.4 min.", "BoltzTraP2, band interpolation and Boltzmann transport, 4 runs (20 atoms): from 3 s (11 bands, 54 irreducible k-points) to 6 s (12 bands, 693 irreducible k-points) on 4 vCPUs (Intel Xeon), summing to 16 s.", "Together these used 40 vCPU-minutes."]}}